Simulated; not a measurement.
{"formula": "Zr2MnPt", "space_group": "P4/mmm", "property": "magnetic ground state among collinear orders", "method": {"name": "r²SCAN", "program": "dft", "known_error": "On metals of V to Ni other than oxides and halides in our tests, it told rightly whether a magnet has a net moment or is an antiferromagnet in 82 of 96, made strong magnets' net moments 14% too large on average, and gave moments to 13 of 22 that have no magnetic order. Its competing phases and elements may have used any of our builds. Put on one zero, their energies agreed within 0.13 meV per atom in nine of ten, but about one magnetic run in fifty ended in another state."}, "notes": ["The moments are spins alone, and a site's is that within a sphere whose radius is about 0.4 of its atom's shortest bond.", "The values with spin–orbit coupling rest on a further run, with no atom moved and the spins started along c. All the others leave it out.", "Plain r²SCAN's moments in the antiferromagnetic metals that we tested were about right where the measured ones are large, but 1 to 2 μB too high where those are about 2 μB or less. Plain r²SCAN also gives moments, small or large, to many metals that have no magnetic order."], "caution": "Some of these results are doubtful; see the notes after them.", "structure": {"cell": {"a": 3.278, "c": 6.921}, "sites": [["Zr", "2g", 0, 0, 0.2515], ["Mn", "1c", 0.5, 0.5, 0], ["Pt", "1d", 0.5, 0.5, 0.5]], "relaxed_in": "r²SCAN", "starting_structure": "a calculated one from the Alexandria database"}, "values": {"magnetic_order": "antiferromagnetic", "kind_of_order_is_decided_in_this_method": true, "net_moment_μB_per_formula_unit": 0.0, "site_moments_μB": {"Zr": [0.45, -0.45], "Mn": [3.52, -3.52]}, "with_spin_orbit": {"sizes_of_spin_moments_μB": {"Zr": 0.44, "Mn": 3.51}}, "without_it_on_the_same_k_points": {"sizes_of_spin_moments_μB": {"Zr": 0.45, "Mn": 3.51}}, "list_of_orders": [{"order": "the ground state's order (spins opposed in none of the Mn–Mn pairs at 3.32 Å and all at 6.76 Å)", "energy_meV_per_magnetic_atom": -16.2}, {"order": "spins opposed in none of the Mn–Mn pairs at 3.32 Å and half at 6.76 Å", "energy_meV_per_magnetic_atom": -5.8}, {"order": "parallel spins", "energy_meV_per_magnetic_atom": 0}, {"order": "spins opposed in half of the Mn–Mn pairs at 3.32 Å and none at 6.76 Å", "energy_meV_per_magnetic_atom": 284}, {"order": "spins opposed in all of the Mn–Mn pairs at 3.32 Å and none at 6.76 Å", "energy_meV_per_magnetic_atom": 436}]}, "ground_state": {"method": "r²SCAN", "program": "dft", "energy_above_hull_meV_per_atom": 116}, "notes_on_the_results": {"notes": ["By their coarse meshes of k-points, the list's energies can be several meV off.", "Spins are parallel out to 6.56 Å, and opposed in all of the Mn–Mn pairs at 6.92 Å and in none at 7.33 Å. The spins form alternating (001) layers, 6.9 Å apart.", "This is the lowest state found from eight collinear starts. The list's distances and energies, per Mn, are from rougher runs with fewer k-points, on the structure relaxed from parallel spins. With the two compared states relaxed and with the full k-points, this state lies 35 meV per Mn below parallel spins. The list leaves out further states, from +299 up.", "This order ends lower than in the list, after a relaxation that strains the crystal by up to 2.4%."]}}